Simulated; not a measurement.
{"series": "P in place of Ir at the interfaces of IrAl (CsCl type)", "what_changes": "the other material or the faces that meet", "about": "These values are gathered from the members' own records, and the series may have further members that aren't given here. A pair of members is compared in the methods that have both. The methods disagree on it if two put it in opposite orders, each by more than any stated margin, and it's otherwise too close to tell if one is within that margin. Signs are counted likewise. A percentage is null where the mean size is within the margin. Agreement between methods doesn't show that they're right.", "quantities": [{"quantity": "segregation energy, in eV: the guest's lowest form at the interface less its lowest in the bulk, so negative where it's bound", "methods_and_checks": ["r²SCAN relaxations, from a learned potential's search, with the other methods as single points on those structures, scaled to their own lattices. They're at 0 K, with one guest in a small periodic cell. A guest is kept to its named sort of site, in the bulk too, though it may prefer another. In our tests on 6 cases at interfaces, twice the area moved the lowest segregation energy by 0.04 eV on average (8% of the mean size, and at most 0.11 eV), and the change in the work of separation by 0.07 eV on average (8% of the mean size, and at most 0.18 eV). Harder searches on other potentials found a form over 0.05 eV lower, in the bulk or at the interface, in none of 20 random cases, and on the faces in 4 of 20. None of those tests had a compound wire or SiO2. Too few measurements could be compared to pass or fail our segregation energies at interfaces. Against the only one, a loosely measured enthalpy at Al's interface with Al₂O₃, r²SCAN bound the guest too weakly, by 57% of the measured size."], "members": [{"member": "coincidence interface of IrAl(110) with Ta-terminated WC-type TaN(0001)", "r²SCAN": -2.16, "PBEsol": -1.94, "RPBE": -1.88}, {"member": "metastable form of the coincidence interface of IrAl(110) with O-terminated α-quartz SiO2(0001)", "note": "The clean interface is only metastable. In r²SCAN, at the interface, the cell without the guest is magnetic, which may be an artefact. The clean interface already has Ir on sites of the crystal's Al (1.3 to 1.4 Å from the plane). Sites here are named by their atoms in the clean cell. So a guest or vacancy in such an atom's place is really on the other sublattice, and its binding includes that antisite's removal, while the other element in its place restores the crystal's order.", "r²SCAN": -5.69, "PBEsol": -5.11, "RPBE": -4.88}, {"member": "coincidence interface of IrAl(110) with O-terminated α-quartz SiO2(0001)", "note": "In r²SCAN, at the interface, the cell without the guest is magnetic, which may be an artefact. The clean interface already has Ir on sites of the crystal's Al (1.3 to 1.4 Å from the plane). Sites here are named by their atoms in the clean cell. So a guest or vacancy in such an atom's place is really on the other sublattice, and its binding includes that antisite's removal, while the other element in its place restores the crystal's order.", "r²SCAN": -5.47, "PBEsol": -4.92, "RPBE": -4.68}], "agreement": {"margin": 0.05, "all methods": {"on_each_member's_sign": {"agree": 3, "disagree": 0}, "on_each_pair's_order": {"agree": 3, "disagree": 0}}, "PBEsol against r²SCAN": {"on_each_member's_sign": {"agree": 3, "disagree": 0}, "on_each_pair's_order": {"agree": 3, "disagree": 0}, "mean_difference": 0.45, "mean_absolute_difference_as_percent_of_the_mean_size": 10.1, "mean_absolute_difference_in_changes_between_members_as_percent_of_their_mean_size": 10.2}, "RPBE against r²SCAN": {"on_each_member's_sign": {"agree": 3, "disagree": 0}, "on_each_pair's_order": {"agree": 3, "disagree": 0}, "mean_difference": 0.627, "mean_absolute_difference_as_percent_of_the_mean_size": 14.1, "mean_absolute_difference_in_changes_between_members_as_percent_of_their_mean_size": 15.0}}}, {"quantity": "change in the ideal work of separation, in eV for each guest, when the interface is parted into two free faces, with the guest on the face of the wire", "methods_and_checks": ["r²SCAN relaxations, from a learned potential's search, with the other methods as single points on those structures, scaled to their own lattices. They're at 0 K, with one guest in a small periodic cell. A guest is kept to its named sort of site, in the bulk too, though it may prefer another. In our tests on 6 cases at interfaces, twice the area moved the lowest segregation energy by 0.04 eV on average (8% of the mean size, and at most 0.11 eV), and the change in the work of separation by 0.07 eV on average (8% of the mean size, and at most 0.18 eV). Harder searches on other potentials found a form over 0.05 eV lower, in the bulk or at the interface, in none of 20 random cases, and on the faces in 4 of 20. None of those tests had a compound wire or SiO2. This sort missed its lab check, of the sign of a guest's effect on adhesion. With the guest in the lowest form that counted on either face, r²SCAN (in some cases r²SCAN+rVV10) had the right sign in 12 of 13 cases where it lowers a measured adhesion, and in 6 of 11 where it raises one (3 of 11 before we found values on oxides' faces unsound, and stopped counting them). With the guest kept on the wire's face those were 9 of 13 and 9 of 11. Most of the measurements are loose, and a bare face can be far more reactive than a real one."], "members": [{"member": "coincidence interface of IrAl(110) with Ta-terminated WC-type TaN(0001)", "note": "In r²SCAN, on the faces, the cell without the guest is magnetic, which may be an artefact. The clean IrAl parts more easily within itself, so this isn't where the joint would break, and its own atoms may also gain by staying on the other face.", "r²SCAN": -0.48, "RPBE": -0.33}, {"member": "metastable form of the coincidence interface of IrAl(110) with O-terminated α-quartz SiO2(0001)", "note": "The clean interface is only metastable. In r²SCAN, at the interface, the cell without the guest is magnetic, which may be an artefact. A form that counts on the faces moves three or more of the host's atoms by over 0.6 Å in this narrow cell, so its energy may depend on the coverage. In r²SCAN, on the faces, the cell without the guest is magnetic, which may be an artefact. The clean IrAl parts more easily within itself, so this isn't where the joint would break, and its own atoms may also gain by staying on the other face. So its faces are metastable, and the value of a guest that disturbs them is unsure by up to about 3.0 eV. The bare oxygen-rich face is far more reactive than a real one, and the lowest way of pairing its oxygens wasn't searched for. The clean interface already has Ir on sites of the crystal's Al (1.3 to 1.4 Å from the plane). Sites here are named by their atoms in the clean cell. So a guest or vacancy in such an atom's place is really on the other sublattice, and its binding includes that antisite's removal, while the other element in its place restores the crystal's order.", "r²SCAN": 0.33, "PBEsol": 0.39, "RPBE": 0.23}, {"member": "coincidence interface of IrAl(110) with O-terminated α-quartz SiO2(0001)", "note": "In r²SCAN, at the interface, the cell without the guest is magnetic, which may be an artefact. Relaxed again without the guest, the host of the form on the IrAl ends in another form, 0.40 eV below the clean parted cell in r²SCAN. The guest's energies there count from that host. If it takes that form only once the guest has gone, they're too high by as much. A form on the faces that relaxed about 1.5 eV lower isn't counted, since in it the guest and another defect lie apart. In r²SCAN, on the faces, the cell without the guest is magnetic, which may be an artefact. The clean IrAl parts more easily within itself, so this isn't where the joint would break, and its own atoms may also gain by staying on the other face. So its faces are metastable, and the value of a guest that disturbs them is unsure by up to about 1.8 eV. The bare oxygen-rich face is far more reactive than a real one, and the lowest way of pairing its oxygens wasn't searched for. The clean interface already has Ir on sites of the crystal's Al (1.3 to 1.4 Å from the plane). Sites here are named by their atoms in the clean cell. So a guest or vacancy in such an atom's place is really on the other sublattice, and its binding includes that antisite's removal, while the other element in its place restores the crystal's order."}]}]}